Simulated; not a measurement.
{"material": "amorphous Sn₆₃Ge₂₇Zn₁₀ oxide", "nominal_atomic_percent": {"Ge": 9.31, "O": 65.52, "Sn": 21.72, "Zn": 3.45}, "how_its_cells_were_made": "The learned potential PET-MAD-S 1.6 cooled 6 melts of about 100 atoms (starting temperature 3300 to 3800 K) at 73 to 84 K/ps, with its pressure corrected to DFT's, to 45% of their starting temperature, and then to 300 K in a few ps. VASP, in r²SCAN+rVV10 without spin, then relaxed each glass's atoms and volume at 0 K. Springs kept the hot anions from pairing. So fast a quench leaves more disorder than a real glass has, and the composition may really crystallise or unmix.", "cell": "Number 3 of 6. One cell's values scatter about the glass's.", "atoms_in_the_cell": {"Ge": 9, "O": 65, "Sn": 22, "Zn": 3}, "structure": {"method": "A learned potential's quench, last relaxed in r²SCAN+rVV10 by our DFT code.", "cubic_cell_side_angstrom": 10.728, "positions_angstrom": {"Ge": [[9.62, 9.1, 2.2], [2.53, 0.97, 3.97], [8.28, 2.6, 0.33], [9.35, 8.86, 7.87], [1.72, 4.55, 1.19], [1.53, 9.85, 9.25], [10.5, 8.09, 5.06], [10.71, 5.56, 7.28], [8.97, 3.32, 6.43]], "O": [[7.06, 10.07, 5.82], [7.77, 8.05, 7.4], [4.48, 6.48, 8.92], [0.32, 8.57, 8.37], [10.06, 3.8, 3.19], [8.94, 10.64, 8.03], [3.21, 10.6, 5.24], [7.49, 6.73, 4.27], [8.96, 4.17, 0.09], [2.62, 7.34, 2.59], [1.46, 2.67, 8.64], [1.78, 10.6, 7.6], [3.67, 2.33, 3.44], [8.46, 1.33, 4.24], [2.05, 2.11, 5.4], [6.14, 9.2, 9.8], [10.26, 6.12, 9.05], [1.76, 2.87, 0.68], [7.68, 1.56, 9.8], [10.08, 6.99, 6.46], [3.08, 7.12, 6.03], [7.95, 5.03, 2.46], [5.3, 4.36, 6.56], [7.64, 2.22, 7.05], [9.59, 1.57, 0.83], [1.27, 8.45, 0.02], [0.32, 5.57, 1.04], [4.09, 8.86, 0.95], [9.15, 4.52, 7.71], [2.68, 5.5, 10.73], [8.13, 4.16, 5.2], [4.74, 1.43, 8.88], [7.15, 6.76, 9.74], [0.33, 0.18, 10.08], [5.64, 6.92, 6.65], [0.08, 4.32, 5.97], [10.11, 1.93, 6.32], [6.55, 4.16, 9.21], [4.41, 3.07, 0.49], [1.71, 5.74, 7.88], [0.25, 6.62, 3.97], [1.03, 1.59, 3.21], [2.0, 4.58, 3.0], [4.7, 9.47, 7.12], [5.24, 8.83, 4.36], [4.59, 5.63, 3.93], [8.91, 8.85, 9.73], [8.38, 9.94, 1.24], [2.69, 8.42, 8.66], [5.06, 1.92, 6.04], [1.39, 8.74, 5.06], [3.92, 3.94, 8.67], [2.79, 0.18, 10.21], [5.99, 3.46, 3.5], [3.09, 10.56, 2.67], [2.81, 4.62, 5.47], [9.31, 8.79, 3.87], [9.21, 7.48, 1.48], [6.49, 8.06, 2.04], [5.51, 0.4, 1.04], [0.44, 9.87, 2.08], [5.67, 0.56, 3.56], [9.76, 9.43, 6.14], [7.27, 2.5, 1.73], [5.63, 5.68, 1.05]], "Sn": [[6.81, 8.04, 5.49], [5.79, 7.96, 8.32], [6.23, 6.09, 2.85], [1.41, 6.91, 9.53], [4.53, 3.6, 4.85], [8.07, 3.14, 3.52], [8.32, 5.25, 9.36], [5.2, 10.72, 5.47], [0.92, 3.37, 4.34], [5.18, 9.65, 2.44], [5.27, 2.07, 2.09], [2.64, 6.32, 4.19], [5.8, 2.77, 7.83], [2.68, 9.07, 6.62], [9.09, 0.14, 10.07], [9.79, 5.79, 2.56], [3.76, 5.56, 7.21], [8.7, 0.49, 6.04], [4.77, 4.91, 10.26], [3.0, 2.24, 9.72], [2.25, 9.0, 1.67], [7.5, 8.25, 0.32]], "Zn": [[0.68, 1.27, 1.28], [1.23, 1.66, 7.12], [4.71, 10.49, 10.12]]}}, "density": {"method": "The volume that VASP's r²SCAN+rVV10 gave after the learned potential's quench.", "known_error": "It was 4% from the measured density (root mean square) in 45 oxide glasses and dense films.", "g_per_cm3": 6.05}, "thermal_conductivity": {"method": "Calculated by the harmonic theory of Allen and Feldman, in r²SCAN+rVV10 without spin, by our plane-wave PAW DFT code. That relaxed the cell's atoms again at its volume, to 0.003 eV/Å, and found its force constants by perturbation theory, at 500 eV and Γ. They were interpolated to 4×4×4 wavevectors, with the long-ranged forces of the Born charges. A mode's diffusivity sums its couplings to the others by the heat flux, and we gave that sum's delta function a Gaussian's standard deviation of 1.1 meV, which is four spacings of the lower half of the modes. The modes have Bose–Einstein statistics, and the structure is frozen at every temperature. Anharmonicity, the long free paths of sound waves, any electrons' heat and a film's interfaces are left out.", "known_error": "It usually reads low, and it failed its check on films. For about 55 bulk oxide glasses at room temperature, it gave a median 0.8 of the measured value, and 0.65 to 1.1 for eight in ten. About a quarter of those were measured as diffusivities, which we multiplied by our own heat capacities. For 19 oxide and nitride films the median was 0.8 too, but that range was 0.5 to 1.6, and it predicted the changes between one laboratory's films no better than assuming none. In–Zn and In–Ga–Zn oxides read 0.45 to 0.75, and no oxide of Hf or Zr could be checked. Other temperatures are nearly unchecked, and the cold values can be much lower still, as Si₃N₄'s was at 100 K.", "at_300_k_w_per_m_k": 0.763, "along_x_y_and_z_at_300_k_w_per_m_k": [0.727, 0.763, 0.799], "by_temperature_w_per_m_k": {"100 K": 0.419, "150 K": 0.555, "200 K": 0.649, "250 K": 0.716, "300 K": 0.763, "400 K": 0.822, "500 K": 0.855, "600 K": 0.875}}, "dielectric_response": {"method": "Perturbation theory in r²SCAN+rVV10 by our DFT code, on a shifted 2×2×2 mesh, with the ions' part from the harmonic modes at Γ. One soft mode can dominate that part in a cell.", "known_error": "These weren't themselves checked against measurements. In 356 oxide cells both constants were a median 2% above those of a method in VASP, whose static constant erred by about 25% against measured oxides. That one was 1.6 to 1.8 times too high for five of nine films with much La or Zr, and only 0.4 to 0.6 of the four highest measured constants, those of Nb₂O₅, SrTa₂O₆, LaLuO₃ and a bismuth borate.", "electronic_dielectric_constant": 4.14, "static_dielectric_constant": 14.0, "mean_born_charges_e": {"Ge": 3.63, "O": -2.01, "Sn": 4.14, "Zn": 2.32}}, "run_times": ["r²SCAN+rVV10 relaxation, perturbation theory with a field and Allen–Feldman sums in our DFT code (99 atoms): 679 s on 16 vCPUs (AMD EPYC)."]}